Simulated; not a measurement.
{"series": "Capture at the levels of Pt_Si in 3C-SiC", "what_changes": "the charge", "about": "These values are gathered from the members' own records, and the series may have further members that aren't given here. A pair of members is compared in the methods that have both. The methods disagree on it if two put it in opposite orders, each by more than any stated margin, and it's otherwise too close to tell if one is within that margin. Signs are counted likewise. A percentage is null where the mean size is within the margin. Agreement between methods doesn't show that they're right.", "quantities": [{"quantity": "the level above the valence band, in eV", "methods_and_checks": ["DFT, in supercells of 120 to 224 sites, with the screened hybrid HSE06, r²SCAN with 1/ε∞ of exact exchange (DD-r²SCAN), the middle-range hybrid HISS and plain r²SCAN. Each has its own band edges and its own curves, along the line between the two charges' minima. A small v is a vacancy. HSE06's levels passed their lab check, missing 55 measured ones, mostly in Si, Ge and GaN, by 0.13 eV on average (10% of the gap), while HISS's and r²SCAN's failed it. HSE06's differences within a host missed by 0.14 eV, nearly their own mean size, its only three in oxides were about 0.4 eV too shallow, and no gate oxide or silicon nitride was checked."], "members": [{"member": "(+2/+1)", "note": "Its own record has further notes. The search for starts, in HSE06 or r²SCAN, met a state well under its own lowest Pt_Si(+2), at this charge or another, in which the host had rearranged further or another defect had formed. That state wasn't taken as a start.", "HSE06": 0.69, "DD-r²SCAN": 0.83, "HISS": 0.86, "r²SCAN": 0.44}, {"member": "(+1/0)", "note": "Its own record has further notes.", "HSE06": 1.21, "DD-r²SCAN": 1.33, "HISS": 1.4}, {"member": "(0/-1)", "note": "Its own record has further notes.", "HSE06": 1.74, "DD-r²SCAN": 1.84, "HISS": 1.96, "r²SCAN": 1.4}]}, {"quantity": "the mean of the two charges' relaxation energies, in eV", "methods_and_checks": ["DFT, in supercells of 120 to 224 sites, with the screened hybrid HSE06, r²SCAN with 1/ε∞ of exact exchange (DD-r²SCAN), the middle-range hybrid HISS and plain r²SCAN. Each has its own band edges and its own curves, along the line between the two charges' minima. A small v is a vacancy. These missed their lab check: 20 in HSE06, mostly in GaN, were too large by 0.17 eV on average (53% of their mean), as an offset and not a factor, though changes within a host were good to 28%."], "members": [{"member": "(+2/+1)", "note": "Its own record has further notes.", "DD-r²SCAN": 0.28}, {"member": "(+1/0)", "note": "Its own record has further notes.", "HSE06": 0.3, "r²SCAN": 0.26}, {"member": "(0/-1)", "note": "Its own record has further notes.", "HISS": 0.32, "r²SCAN": 0.26}]}, {"quantity": "the classical barrier to capturing an electron, in eV, where the level is in the gap and the curves give one under 2.5", "methods_and_checks": ["DFT, in supercells of 120 to 224 sites, with the screened hybrid HSE06, r²SCAN with 1/ε∞ of exact exchange (DD-r²SCAN), the middle-range hybrid HISS and plain r²SCAN. Each has its own band edges and its own curves, along the line between the two charges' minima. A small v is a vacancy. These missed their lab check: half of 16 in HSE06 were 0.12 to 2.3 eV where the measured activation energy is under 0.09, so a high one doesn't show that the real capture is slow."], "members": [{"member": "(+2/+1)", "note": "Its own record has further notes. HSE06's, DD-r²SCAN's, HISS's and r²SCAN's rest on an extended curve."}, {"member": "(+1/0)", "note": "Its own record has further notes. HSE06's, DD-r²SCAN's, HISS's and r²SCAN's rest on an extended curve."}, {"member": "(0/-1)", "note": "Its own record has further notes.", "HSE06": 0.03, "r²SCAN": 0.0}]}, {"quantity": "the classical barrier to capturing a hole, in eV, where the level is in the gap and the curves give one under 2.5", "methods_and_checks": ["DFT, in supercells of 120 to 224 sites, with the screened hybrid HSE06, r²SCAN with 1/ε∞ of exact exchange (DD-r²SCAN), the middle-range hybrid HISS and plain r²SCAN. Each has its own band edges and its own curves, along the line between the two charges' minima. A small v is a vacancy. These missed their lab check: half of 16 in HSE06 were 0.12 to 2.3 eV where the measured activation energy is under 0.09, so a high one doesn't show that the real capture is slow."], "members": [{"member": "(+2/+1)", "note": "Its own record has further notes.", "r²SCAN": 0.04}, {"member": "(+1/0)", "note": "Its own record has further notes. HSE06's, DD-r²SCAN's, HISS's and r²SCAN's rest on an extended curve."}, {"member": "(0/-1)", "note": "Its own record has further notes. HSE06's, DD-r²SCAN's, HISS's and r²SCAN's rest on an extended curve."}]}]}